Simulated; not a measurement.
{"formula": "CrP2O7", "space_group": "P2_1", "property": "vacancy", "of": {"defect": "O vacancy", "site": ["O", "2a", 0.2828, 0.1351, 0.0114], "charge": 0}, "method": {"name": "r²SCAN+U (U = 1 eV on Cr) supercell, relaxed in a fixed cell", "program": "dft", "known_error": ""}, "notes": ["It is in a ferromagnetic supercell of 80 atoms that repeats every 10.0 Å.", "With a U, the energy of elemental O has a shift that is fitted to measured formation enthalpies.", "Only the neutral defect was calculated, though in a crystal with a gap a charged one may cost less.", "An element's sites are numbered in the order in which the structure lists them.", "The remaining notes are on the crystal's structure and ground state.", "r²SCAN+U can choose the wrong magnetic order, or give one to a crystal that really has none."], "caution": "Some of these results are doubtful; see the notes after them.", "values": {"formation_energy_with_its_atom_put_in_its_element_eV": 1.39, "element_as": "O₂'s fitted energy", "change_of_net_moment_muB": 2.0}, "structure": {"cell": {"a": 4.726, "b": 7.891, "c": 6.898, "beta": 106.08}, "sites": [["Cr", "2a", 0.2224, 0, 0.229], ["P", "2a", 0.2313, 0.7371, 0.6081], ["P", "2a", 0.3862, 0.315, 0.0031], ["O", "2a", 0.0324, 0.1834, 0.3219], ["O", "2a", 0.1379, 0.8399, 0.4188], ["O", "2a", 0.1406, 0.4448, 0.9545], ["O", "2a", 0.2828, 0.1351, 0.0114], ["O", "2a", 0.4186, 0.8237, 0.1406], ["O", "2a", 0.4211, 0.8639, 0.7756], ["O", "2a", 0.4262, 0.5833, 0.5955]], "relaxed_in": "r²SCAN+U (U = 1 eV on Cr)", "starting_structure": "a calculated one from the Materials Project"}, "ground_state": {"method": "r²SCAN+U", "program": "dft", "energy_above_hull_meV_per_atom": 24, "magnetic_order": "ferromagnetic"}, "notes_on_the_results": {"notes": ["Of the sites that DFT relaxed, the cheapest is O4.", "Relaxing moves the nearest atom, P, by 0.95 Å outwards. The distances that shorten by 0.4 Å or more, to under 3.6 Å, are 1 O–P from 2.99 to 1.67 Å, 1 Cr–P from 3.12 to 2.72 Å, 1 P–P from 4.09 to 3.07 Å, 1 O–P from 3.57 to 3.12 Å, 1 O–P from 4.12 to 3.25 Å, 2 O–P from 3.84 to 3.40 Å and 1 more, which may include new bonds.", "The crystal's gap in r²SCAN+U is 0.62 eV, and the vacancy leaves 2.0 electrons in it, about 0.3 eV above the valence band. Further filled levels lie up to about 0.1 eV above the valence band.", "Taken as a simple anion's, the vacancy frees two electrons. A U can hold them on single atoms, so relaxations were started with them on chosen atoms, and with none chosen. In the lowest, they go partly to 1 Cr at 1.9 Å and 1 Cr at 4.3 Å from the empty site. The moment within those atoms' spheres is 2.2 to 2.3 μB, against 1.8 in the crystal. Every start ended in that state. Other placements may be lower.", "A learned potential (PET-OMat) gave DFT its first guesses, and found no other low minimum by pushing the atoms around this vacancy. Also relaxed: O3, 0.13 eV higher (its largest move is P's 1.31 Å, its shortest new contact is O–P at 1.67 Å and its highest filled level lies about 0.4 eV above the valence band); O5, 0.26 eV higher (its largest move is P's 1.23 Å, its shortest new contact is O–P at 1.64 Å and its highest filled level lies about 0.5 eV above the valence band); O2, 0.74 eV higher (its largest move is P's 1.12 Å, its shortest new contact is O–P at 1.68 Å and its highest filled level lies about 0.4 eV above the valence band); O1, 0.75 eV higher; O7, 1.31 eV higher. A further site was relaxed only with that potential, which puts O6 higher, though it can misrank them.", "The crystal lies above a mixture that has elemental O, so O's chemical potential in it may be above the element's, which would raise the energy by as much.", "The remaining notes are on the crystal's structure and ground state.", "In our tests on oxides of tetravalent or pentavalent Cr, so narrow a gap in r²SCAN with a U was typically a quarter of HSE06's. So it may be several times too narrow, though the only one that we could set against measurement was too wide."]}, "run_times": {"this_property": ["The learned potential PET-OMat, relaxations of a supercell with a vacancy (79 atoms, 7 defect positions): 3.8 min on 16 vCPUs (AMD EPYC).", "r²SCAN+U relaxation in a fixed cell, 19 runs (12 k-points, spin-polarised): from 2.2 min (79 atoms, 7 steps) to 7.6 min (79 atoms, 10 steps) on 16 vCPUs (Intel Xeon), summing to 90 min.", "r²SCAN+U single point (20 atoms, 48 k-points, spin-polarised): 38 s on 4 vCPUs (Intel Xeon).", "r²SCAN+U single point, 3 runs (spin-polarised): from 31 s (20 atoms, 160 k-points) to 9.4 min (79 atoms, 40 k-points) on 16 vCPUs (Intel Xeon), summing to 13 min.", "Together these used 29 vCPU-hours.", "Its runs, timed or not, include those on the perfect crystal, but not any shared ones behind its element's energy."]}}